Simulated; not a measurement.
{"formula": "KFeCl4", "space_group": "Pnna", "property": "orbital make-up of the electronic states", "method": {"name": "r²SCAN+U+rVV10 (U = 2.5 eV on Fe), with Löwdin's projections of the states", "program": "our DFT code", "known_error": "In our tests on eleven compounds of Cr to Ni, VASP's U, which acts on other orbitals than our DFT code's, gave the d states 1 to 9 points more of the valence edge, in one made the lowest empty state another band's, and moved the d states' centre up by up to 0.4 eV and the anion's p down by up to 0.6 in the five where those were compared, while another choice of orbitals often changes a share by 10 to 60% of itself."}, "notes": ["Our DFT code projects the states on free atoms' orbitals, made orthogonal by Löwdin's method, and our own script averages over energy, so counts and shares are approximate.", "A shell's centre is the mean energy of the middle 80% of its filled states, over all its element's atoms, and its marks are the means around their 10% and 90% points. Its count includes its share of the bonds, so a formally empty shell has one too.", "Energies are from the valence-band top, and states are counted down to −12 eV, or −17 for K 3p and Cl 3p. A shell may have gaps between its marks, so its centre is a mean and needn't be a level. Weight in a distant band can pull a mark far out, and the centre too.", "The U lowers the filled states of the shell that it acts on and raises the empty ones, so these figures depend on its size.", "The shares of the highest filled and the lowest empty state are means over any states that are degenerate with them. Those within 0.3 eV can differ, since a flatter band nearby can outweigh that state.", "The rest of the states lies in shells that aren't named, such as most elements' outer s, or in no orbital, as between the atoms. Most metals' empty p shells aren't projected on, so their neighbours' counts and shares take in part of that weight.", "The remaining notes are on the crystal's structure and ground state.", "In our tests on five chlorides and bromides, the gap in r²SCAN with a U was up to 1.5 eV too narrow.", "r²SCAN+U+rVV10 can choose the wrong magnetic order, or give one to a crystal that really has none."], "structure": {"cell": {"a": 7.296, "b": 9.642, "c": 9.531}, "sites": [["K", "4d", 0.1787, 0.25, 0.25], ["Fe", "4c", 0.25, 0, 0.6838], ["Cl", "8e", 0.0086, 0.0455, 0.8165], ["Cl", "8e", 0.1675, 0.679, 0.9468]], "relaxed_in": "r²SCAN+U+rVV10 (U = 2.5 eV on Fe)", "starting_structure": "a calculated one from the Materials Project"}, "values": {"filled_shells": {"K 3p": {"electrons_per_atom": 6.0, "centre_eV": -11.0, "lower_mark_eV": -11.0, "upper_mark_eV": -11.0}, "Fe 3d": {"electrons_per_atom": 5.8, "centre_eV": -5.08, "lower_mark_eV": -5.8, "upper_mark_eV": -1.2}, "Cl 3p": {"electrons_per_atom": 5.6, "centre_eV": -1.21, "lower_mark_eV": -2.7, "upper_mark_eV": -0.2}}, "shares_within_0.3_eV_of_the_valence_band_top_percent": {"Cl 3p": 94, "Fe 3d": 5, "the rest": 1}, "shares_within_0.3_eV_of_the_conduction_band_bottom_percent": {"Fe 3d": 79, "Cl 3p": 19, "the rest": 3}, "shares_of_the_highest_filled_state_percent": {"Cl 3p": 94, "Fe 3d": 5, "the rest": 1}, "shares_of_the_lowest_empty_state_percent": {"Fe 3d": 87, "Cl 3p": 12, "the rest": 2}}, "ground_state": {"method": "r²SCAN+U+rVV10", "program": "our DFT code", "energy_above_hull_meV_per_atom": 0, "magnetic_order": "antiferromagnetic"}, "notes_on_the_results": {"notes": ["The highest energy at which K 3p holds most of the states is −10.94 eV, and the next band begins 5.15 eV above that.", "The remaining notes are on the crystal's structure and ground state.", "The crystal's relaxation began in space group P2_1 with 24 atoms in the primitive cell, and ended within 0.03 Å of the higher symmetry of space group Pnna."]}, "run_times": {"this_property": ["Our DFT code, r²SCAN+U+rVV10 single point with density of states (24 atoms, 36 k-points, 288-point k-mesh for the density of states, spin-polarised): 7.9 min on 16 vCPUs (AMD EPYC)."]}}